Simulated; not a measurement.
{"formula": "Rb2CaCuF6", "space_group": "P4/mmm", "property": "relaxed structure and formation energy", "method": {"name": "r²SCAN+U (U = 3 eV on Cu)", "program": "dft", "known_error": "On oxides, oxysalts and halides of mono- and divalent Cu in our tests, each left out of the fit of its elements' energies, it missed measured formation enthalpies by 0.02 eV per atom on average. Its competing phases and elements may have used any of our builds. Put on one zero, their energies agreed within 0.13 meV per atom in nine of ten, but about one magnetic run in fifty ended in another state."}, "notes": ["A learned potential took the relaxation's first steps, and DFT finished it. No distortion of lower symmetry was looked for, except any that an order of spins or orbitals brings, so the crystal may be unstable against one.", "The hull is built from a list of measured and predicted phases of these elements, in the same method. Most of those were relaxed by a learned potential and then loosely by DFT, which in a few left the potential's cell as it was.", "The energies of the metals with a U, and of O₂, F₂ and Cl₂, each have a shift that is fitted to measured formation enthalpies.", "A label such as F1 counts that element's sites, in the structure's order.", "The formation energy is relative to bcc Rb, fcc Ca, Cu's fitted energy and F₂'s fitted energy.", "Our list of phases has no other structure of this formula, so none was compared.", "Its gap is called direct or indirect in the zone of the magnetic cell, which is twice as large as the crystal's primitive cell and folds its bands.", "In our tests on five chlorides and bromides, the gap in r²SCAN with a U was up to 1.5 eV too narrow. We have tested no fluoride, whose gap may be several eV too narrow.", "r²SCAN+U can choose the wrong magnetic order, or give one to a crystal that really has none."], "caution": "Some of these results are doubtful; see the notes after them.", "structure": {"cell": {"a": 5.903, "c": 4.46}, "sites": [["Rb", "2e", 0, 0.5, 0.5], ["Ca", "1a", 0, 0, 0], ["Cu", "1c", 0.5, 0.5, 0], ["F", "1b", 0, 0, 0.5], ["F", "1d", 0.5, 0.5, 0.5], ["F", "4j", 0.2661, 0.2661, 0]], "relaxed_in": "r²SCAN+U (U = 3 eV on Cu)", "before_relaxation": {"source": "a calculated one, made by putting other elements into a structure from the Materials Project or the Crystallography Open Database and relaxing it with the learned potential PET-OMat", "space_group": "P4/mmm", "cell": {"a": 6.007, "c": 4.5}, "sites": [["Rb", "2e", 0, 0.5, 0.5], ["Ca", "1a", 0, 0, 0], ["Cu", "1c", 0.5, 0.5, 0], ["F", "1b", 0, 0, 0.5], ["F", "1d", 0.5, 0.5, 0.5], ["F", "4j", 0.2653, 0.2653, 0]]}}, "values": {"formation_energy_eV_per_atom": -3.056, "energy_above_hull_meV_per_atom": 21, "band_gap_eV": 2.41, "gap_is_direct": true, "least_direct_gap_eV": 2.41, "density_g_per_cm3": 4.15, "volume_Å3_per_atom": 15.54, "magnetic_order": "antiferromagnetic", "kind_of_order_is_decided_in_this_method": false, "net_moment_μB_per_formula_unit": 0.0, "dimensions_of_bonding": 3, "is_polar": false, "nearest_neighbours_Å": {"Cu–F": 1.95, "Ca–F": 2.22, "Rb–F": 2.95}, "neighbours": {"Rb": "12 F (4 at 2.95 and 8 at 3.06 Å) [RbF₁₂ cuboctahedron]", "Ca": "6 F (4 at 2.22 and 2 at 2.23 Å) [CaF₆ octahedron]", "Cu": "6 F (4 at 1.95 and 2 at 2.23 Å) [CuF₆ octahedron, uneven bonds]", "F1": "2 Ca at 2.23 Å (180° apart) and 4 Rb at 2.95 Å", "F2": "2 Cu at 2.23 Å (180° apart) and 4 Rb at 2.95 Å", "F3": "1 Cu at 1.95 Å, 1 Ca at 2.22 Å and 4 Rb at 3.06 Å"}, "shortest_distances_of_other_pairs_Å": {"Rb–Ca": 3.7, "Rb–Cu": 3.7}, "lowest_mixture_of_other_formulas": [{"formula": "Rb2CuF4", "space_group": "Cmce", "share_of_atoms": 0.7, "formation_energy_eV_per_atom": -2.571, "structure_is_by_analogy": true}, {"formula": "CaF2", "space_group": "Fm-3m", "share_of_atoms": 0.3, "formation_energy_eV_per_atom": -4.259, "structure_is_from": "the Materials Project"}], "energy_above_that_mixture_meV_per_atom": 21}, "notes_on_the_results": {"notes": ["The lowest orders that were compared lie within 1 meV per magnetic atom of each other, so in this method the crystal would order only below about 10 K, if at all, unless other pairs of spins couple more strongly.", "Through its 6 F, Ca shares corners with 2 Ca (Ca–F–Ca 180°) and 4 Cu. Through its 6 F, Cu shares corners with 4 Ca and 2 Cu (Cu–F–Cu 180°). That count leaves out Rb.", "The magnetic order is undecided, since the lowest states are too close to rank with confidence.", "The gap depends on the order: in r²SCAN+U and on the same k-points, another state, with a net moment of 1.0 μB per formula unit, has a gap that is 0.32 eV narrower.", "Occupations of the d shells' natural orbitals, out of 1 for each spin, with U = 3 eV on Cu: Cu, majority 1.00 × 2, 0.99 × 3 and minority 1.00 × 3, 0.99, 0.18.", "The electrons with a U may settle in several states, and this is the lowest that a search found in this cell."]}, "run_times": {"relaxation_and_ground_state": ["r²SCAN+U single point, 15 runs: from 8 s (10 atoms, 54 k-points, light settings) to 37 s (20 atoms, 24 k-points, spin-polarised, light settings) on 4 vCPUs (Intel Xeon), summing to 5.6 min.", "r²SCAN+U single point (20 atoms, 192 k-points, spin-polarised): 26 s on 16 vCPUs (Intel Xeon).", "r²SCAN+U search for the lowest filling of the orbitals, 2 runs (spin-polarised, light settings): 15 s (20 atoms, 8 k-points) and 23 s (10 atoms, 16 k-points) on 4 vCPUs (Intel Xeon).", "r²SCAN+U relaxation (10 atoms, 54 k-points, spin-polarised, 6 steps): 27 s on 4 vCPUs (Intel Xeon).", "r²SCAN+U single point with band energies, 2 runs (20 atoms, 192 k-points, spin-polarised): 27 s (bands at 27 k-points) and 36 s (bands at 57 k-points) on 16 vCPUs (Intel Xeon).", "Together these used 50 vCPU-minutes."]}}